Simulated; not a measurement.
{"formula": "Ti3VC3", "space_group": "Cmcm", "property": "surface energy and work function", "of": {"face": "(0 1 0)", "termination": "Ti, with Ti2C3 at 0.10 Å beneath it as cut"}, "method": {"name": "r²SCAN on a slab", "program": "dft", "known_error": "In our r²SCAN tests on four faces of Fe and Ni, work functions were 0.25 to 1.0 eV too low, and Fe's mean surface energy matched measurement; other magnets' are untested."}, "notes": ["The slab was started in the crystal's magnetic order, and no other was tried at the face.", "The surface stress is rough: in our test on one face of a metal, it went from 0.8 to 1.9 N/m with the mesh and the thickness.", "The moments are sizes, for each element's outermost atoms, however deep those lie. Each is within a sphere whose radius is about 0.4 of its atom's shortest bond, so a change in that bond at the face changes the value by that alone.", "The cut breaks 27.7 Ti–Ti (2.93 to 3.05 Å), 16.6 Ti–C (2.08 to 2.15 Å), 11.1 Ti–V (3.11 Å) and 5.5 V–V (3.35 Å) bonds per nm², for the two new faces together.", "The slab is bare and stoichiometric. A learned potential (PET-OMat) chose its cut and starting positions, from which r²SCAN relaxed it. A reconstruction may have been missed, and no other thickness was tried.", "The remaining notes are on the crystal's structure and ground state.", "r²SCAN can give a metal moments that are too large, or that the real one lacks, and can choose the wrong order."], "structure": {"cell": {"a": 8.284, "b": 8.668, "c": 4.35}, "sites": [["Ti", "4c", 0, 0.1135, 0.25], ["Ti", "8g", 0.2472, 0.3763, 0.25], ["V", "4c", 0, 0.6468, 0.25], ["C", "4c", 0, 0.8731, 0.25], ["C", "8g", 0.2391, 0.6243, 0.25]], "relaxed_in": "r²SCAN", "starting_structure": "a calculated one from the Alexandria database", "slab": {"atoms": 42, "thickness_A": 13.0, "surface_cell": {"a": 4.35, "b": 8.28, "gamma": 90.0}}}, "values": {"surface_energy_J_per_m2": 1.95, "work_function_eV": 4.07, "tensile_surface_stress_averaged_over_directions_N_per_m": 3.0, "outer_atoms_move_out_from_slab_middle_A": {"Ti": -0.04}, "moment_within_spheres_of_topmost_atoms_μB": {"V": 0.62}, "their_moment_within_spheres_in_the_crystal_μB": {"V": 0.48}}, "ground_state": {"method": "r²SCAN", "program": "dft", "energy_above_hull_meV_per_atom": 78, "magnetic_order": "antiferromagnetic"}, "notes_on_the_results": {"notes": ["Another cut of this face gives 1.88 J/m²."]}, "run_times": {"this_property": ["The learned potential PET-OMat, first guess at the structure, which DFT may not use (14 atoms): 8 s on 4 vCPUs (AMD EPYC).", "The learned potential PET-OMat, screening and relaxations of candidate slabs, 3 runs (at most 96 atoms): from 65 s (1 face) to 2.6 min (12 faces) on 16 vCPUs, summing to 5.0 min.", "r²SCAN relaxation in a fixed cell, 5 runs (spin-polarised, cell with vacuum): from 77 s (42 atoms, 49 k-points, 5 steps) to 4.0 min (56 atoms, 36 k-points, 5 steps) on 16 vCPUs, summing to 12 min.", "r²SCAN single point, 9 runs (spin-polarised): from 65 s (14 atoms, 1,365 k-points) to 3.4 min (42 atoms, 100 k-points, cell with vacuum) on 16 vCPUs, summing to 19 min.", "Together these used 9.5 vCPU-hours.", "These runs were for 5 cuts of its faces together."]}}